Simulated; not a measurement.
{"formula": "Sn2S3", "space_group": "Pnma", "property": "point defect", "of": {"defect": "Br on S's site", "site": ["S", "4c", 0.2844, 0.25, 0.7122]}, "method": {"name": "r²SCAN+rVV10 supercell at one k-point, searched from several starting structures in PBEsol, corrected for its size, and set against HSE06's band edges, with the energies of the states that are stable or nearly so from a larger supercell of 120 atoms", "program": "VASP 6.6.1, with our DFT code for the band edges and the permittivity, and pydefect 0.10.1 for the correction", "known_error": "Twenty donors' levels were 0.15 eV from measured ones on average, but the seven deeper than 0.1 eV were 0.4 off and the worst 1.4; formation energies were 0.5 eV off for Schottky and Frenkel pairs, nearly all in halides, and a like calculation of neutral oxygen vacancies was 0.8 eV off; those tests had no larger supercell."}, "notes": ["Charges from +1 to −1 were calculated, in a supercell of 60 atoms whose images lie 9.7 Å apart. There, at one mean-value k-point, away from Γ, VASP relaxed 42 defect structures with PBEsol, and then, with r²SCAN+rVV10, the best at each charge that the defect held. A relaxation stops, often at its first step in the second functional, once it is predicted to gain under 4 meV more in the first or 8 meV in the second, and that gain is counted. One that runs out of steps may have up to 50 meV left. The size correction (after Kumagai and Oba) uses a static permittivity of 16 to 21 by axis. Each of three sites of S had its own search through the charges. The numbers here are for the site S3, on which the defect costs least in r²SCAN+rVV10, to within 0.05 eV, at a charge of 0.", "Only the nearest neighbours are listed, so longer bonds may be left out. An element's sites are numbered in the order in which the structure lists them."], "caution": "Some of these results are doubtful; see the notes after them.", "values": {"host_band_gap_eV": 1.24, "stable_charges": null, "transition_levels": [{"charges": "+1/0", "above_valence_band_eV": null, "below_conduction_band_eV": null}, {"charges": "0/-1", "above_valence_band_eV": null, "below_conduction_band_eV": null}], "formation_energy_with_fermi_level_at_valence_band_top_eV": {"+1": -0.09, "0": null, "-1": 1.83}, "formation_energy_with_fermi_level_in_mid_gap_eV": null, "growth_for_these_energies": {"favours_the_defect": "most", "chemical_potentials_from_elements_at_0_K_eV": {"Br": -1.08, "S": -0.53}, "in_equilibrium_with": ["Br₂ gas at 1000 K and 1 bar", "solid SnS from the Materials Project"]}, "unpaired_electrons": {"+1": 0, "0": 1, "-1": 0}}, "structure": {"cell": {"a": 8.974, "b": 3.758, "c": 14.084}, "sites": [["Sn", "4c", 0.0213, 0.25, 0.1682], ["Sn", "4c", 0.163, 0.25, 0.5517], ["S", "4c", 0.0199, 0.25, 0.3935], ["S", "4c", 0.1633, 0.25, 0.996], ["S", "4c", 0.2844, 0.25, 0.7122]], "relaxed_in": "r²SCAN+rVV10", "starting_structure": "a measured one from the Crystallography Open Database"}, "ground_state": {"method": "r²SCAN+rVV10", "program": "our DFT code", "energy_above_hull_meV_per_atom": 0, "magnetic_order": "none"}, "notes_on_the_results": {"notes": ["Aligned by the mean electrostatic potential, HSE06's valence-band top lies 0.24 eV below r²SCAN+rVV10's, and its conduction-band bottom 0.19 eV above r²SCAN+rVV10's, whose gap is 0.82 eV with the supercell's settings. These values leave out spin–orbit coupling, which hardly changes the ground state's gap. Unless it is said below, a deep level stays put while those edges move, so its depth changes by that edge's shift.", "With r²SCAN+rVV10, VASP also relaxed the states that are stable or nearly so in a larger supercell, of 120 atoms whose images lie 14.4 Å apart, and corrected them likewise. That changed their energies by −0.04 eV at +1, 0.00 eV at 0, +0.04 eV at 0 with the electron trapped and −0.01 eV at −1. The results include those changes, while the structures, the relaxation that follows a capture and any other state's energy are the first cell's. Counting from the valence-band top, the first cell alone gave (+1/0) at 0.84 eV; (0/−1) unsettled at 1.05 eV. Not all of that is settled.", "At a charge of +1, it has 3 Sn at 2.77 to 2.96 Å, where S had 3 Sn at 2.51 to 2.64 Å. At a charge of −1, it has 3 Sn at 2.93 Å and 2 S at 3.33 Å, where S had 3 Sn at 2.51 to 2.64 Å, and lies 0.4 Å off the site. At a charge of 0 the defect has the localised electron. 33% of its orbital is on one Sn, with 39% in all on five S and 6% on one Br nearby. The Sn's 5 bonds to S, of 2.51 to 2.60 Å, lengthen by between 0.07 and 0.11 Å, and its bond to Br, of 2.77 Å, lengthens by 0.09 Å.", "The following capture's numbers are only for information, and aren't settled, since the energy of one of its two charges isn't. At a charge of 0 the defect can capture a hole from the valence-band top, which frees 0.92 eV. The atoms then move, by 2.9 amu^½ Å in mass-weighted distance, and give 0.38 eV to phonons, so the emission peaks at 0.54 eV. Of that relaxation, 0.09 eV is the correction for the cell's size, mostly for the ions' polarisation beyond it. The motion and its forces are only those within the cell. By the forces that set off that motion, the phonons' mean energy is 28 meV, and so the Huang–Rhys factor is 14. That makes the band 0.24 eV wide at half its height in the cold, and 0.35 eV at 300 K. The two states' parabolas cross 0.19 eV up, which is the classical barrier to capture without light. Any error in HSE06's gap passes into these energies.", "The levels on the other sites are only for information, and are from r²SCAN+rVV10's energies in the first supercell, counted from HSE06's valence-band top. On S2 it costs 0.05 eV more in mid-gap, and has (+1/0) at 0.95 eV; (0/−1) unsettled at 1.17 eV. On S1 it costs 0.23 eV more in mid-gap, and has (+1/0) at 0.84 eV; (0/−1) unsettled at 1.14 eV.", "At a charge of 0 the electron is loosely trapped. In our tests such ones came out up to 1.1 eV deeper than in HSE06, so that charge's energy and levels aren't settled. That charge may be the lowest in mid-gap, so the energy there isn't settled.", "These numbers aren't settled, and are only for information. The charges that came out stable are +1, 0 and −1. With the Fermi level at the valence-band top, the formation energy came out at 0.84 eV at a charge of 0. A localised carrier's energy is from an orbital of the distorted cell without it, and moves with its band edge from r²SCAN to HSE06. Counted from the valence-band top, the runs put the level (+1/0) at 0.92 eV and the level (0/−1) at 1.00 eV. In mid-gap the formation energy came out at 0.53 eV.", "Br₂ is taken as no richer than at 1000 K and 1 bar, and all else is at 0 K. With the Fermi level less than 0.09 eV above the valence-band top its energy is below zero, so it would form until it had pushed the Fermi level back.", "The remaining notes are on the crystal's structure and ground state.", "At its size, the gap in r²SCAN+rVV10 is typically 20 to 40% too narrow, by our tests, and can be under half the real one."]}, "run_times": {"this_property": ["Our DFT code, r²SCAN single point, 2 runs (20 atoms): 13 s (20 k-points) and 23 s (84 k-points) on 4 vCPUs (AMD EPYC).", "Our DFT code, r²SCAN single point with band energies, 3 runs (20 atoms, 48 k-points): from 8 s (bands at 18 k-points) to 13 s (bands at 75 k-points) on 16 vCPUs (AMD EPYC), summing to 31 s.", "Our DFT code, r²SCAN single point with band energies, 2 runs (20 atoms): 23 s (48 k-points, bands at 5 k-points) and 55 s (42 k-points, bands at 4 k-points) on 4 vCPUs (AMD EPYC).", "Our DFT code, HSE06 single point with band energies (20 atoms, 32 k-points, bands at 6 k-points): 1.7 min on 32 vCPUs (AMD EPYC).", "Our DFT code, r²SCAN DFPT Γ-point phonons, permittivity and Born charges with their ground state (20 atoms, 48 k-points, further k-points of its own for the field's response): 94 s on 16 vCPUs (AMD EPYC).", "pydefect, finite-size charge corrections, 91 runs: 2 to 5 s each on 4 vCPUs, summing to 3.6 min.", "Its runs, timed or not, include those on the perfect crystal, and any on an element, but not those behind its hull of competing phases."]}}